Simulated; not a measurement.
{"formula": "BaNd2CuO5", "space_group": "P4/mbm", "property": "the electronic and static permittivities, Born charges and optical vibrations at Γ", "method": {"name": "the dielectric response, starting from the crystal as relaxed in r²SCAN0", "program": "our DFT code", "run_in": "r²SCAN, with HSE06's ε∞", "as_run": ["A magnet's response isn't set up here in r²SCAN0, so the crystal was relaxed again in r²SCAN. Its cell is then 1.3% larger, and its gap on the k-mesh is 1.55 eV."], "in_general": "Perturbation theory gives the electronic permittivity and, except in most magnets, the Born charges. Where it can't take the ground state's functional, another stands in. Harmonic vibrations give the ions' part. Against measurements, r²SCAN's electronic permittivity was typically 5% off (HSE06's 2%), at worst 31% high or 66% low, and the top frequency 3%. Across 120 crystals, r²SCAN's static permittivity was typically 4% off below 20, and 21% above. Our DFT code gives the electrons' response and force constants. A repeat uses VASP. Our own scripts take slopes where runs give only forces or Berry phases, impose symmetry and sum rules, find the modes, and apply Gonze and Lee's formulas.", "caveats": ["Our DFT code calculated the vibrations at Γ and the Born charges in r²SCAN, from the forces and the Berry phases with atoms moved, for the relaxed crystal, in its magnetic order. Perturbation theory here doesn't take that functional with spin, so the electronic permittivity is HSE06's, on the same structure. In our tests HSE06's electronic permittivity was 5% below the measured one in MnO, and 7 to 25% below PBEsol+U's in four oxides.", "Our PAW files hold the 4f electrons of Nd in the core, as those of a trivalent ion, so its 4f moments and levels are left out unless a method treats that shell by name."]}, "notes": ["A magnet's response isn't set up here in r²SCAN0, so the crystal was relaxed again in r²SCAN. Its cell is then 1.3% larger, and its gap on the k-mesh is 1.55 eV.", "Our DFT code calculated the vibrations at Γ and the Born charges in r²SCAN, from the forces and the Berry phases with atoms moved, for the relaxed crystal, in its magnetic order. Perturbation theory here doesn't take that functional with spin, so the electronic permittivity is HSE06's, on the same structure. In our tests HSE06's electronic permittivity was 5% below the measured one in MnO, and 7 to 25% below PBEsol+U's in four oxides."], "structure": {"cell": {"a": 6.69, "c": 5.802}, "sites": [["Ba", "2a", 0, 0, 0], ["Nd", "4h", 0.1723, 0.6723, 0.5], ["Cu", "2d", 0, 0.5, 0], ["O", "2b", 0, 0, 0.5], ["O", "8k", 0.3612, 0.8612, 0.2408]], "relaxed_in": "r²SCAN0", "starting_structure": "a measured one from the Crystallography Open Database"}, "values": {"electronic_permittivity": "4.44 (in HSE06, on the structure from r²SCAN)", "static_permittivity": 20.6, "refractive_index": "2.106 (in HSE06, on the structure from r²SCAN)", "birefringence": "0.024 (in HSE06, on the structure from r²SCAN)", "lowest_optical_vibration_at_Γ_in_cm⁻¹": "87 (in r²SCAN)", "highest_vibration_at_Γ_without_the_longitudinal_shift_in_cm⁻¹": "650 (in r²SCAN)", "highest_vibration_at_Γ_with_the_longitudinal_shift_in_cm⁻¹": 652}, "notes_on_the_results": {"notes": ["Electronic permittivity ε∞, with the ions held: 4.40 in the plane of a and b and 4.50 along c, with a mean of 4.44. Well below the gap and above the vibrations, the mean gives a refractive index of 2.106, and the birefringence is 0.024, with the higher index for a field along c.", "Born charges in e, as means over directions: Ba +2.78, Nd +4.08 (principal values +3.74, +3.82 and +4.66), Cu +1.49 (principal values +0.20, +1.77 and +2.51), O1 −2.68 (principal values −2.98, −2.98 and −2.08), O2 −2.44 (principal values −3.10, −2.12 and −2.09).", "Static permittivity, with the ions free and the cell held: 20.8 in the plane of a and b and 20.3 along c, with a mean of 20.6. Of the 16.2 that the ions add to the mean, 3.30 comes from the vibration at 149 cm⁻¹ (kinetic energy 65% Cu, 19% O and 11% Nd), 3.00 from that at 248 cm⁻¹ (70% O and 28% Cu) and 2.68 from that at 104 cm⁻¹ (71% Ba and 13% O). The lowest vibration that adds 0.1 or more is at 93 cm⁻¹ (72% Ba and 25% Nd), and adds 0.76. The polar vibrations' mean frequency, weighted by what each adds and taken over inverse squares, is 159 cm⁻¹.", "Optical vibrations at Γ, without the longitudinal shift, run from 87 to 650 cm⁻¹, and number 51. The lowest one's kinetic energy is 93% Ba, and the highest one's 99% O. With the field that a long polar wave brings, the highest frequency in any direction is 652 cm⁻¹, and that vibration's kinetic energy is 87% O.", "For comparison, the crystal was relaxed again and calculated wholly in PBEsol, with a U of 7 eV on Cu. Its volume there is 1.8% smaller. That gives a mean electronic permittivity of 5.39 and a static one of 23.0, with the lowest vibration at 84 cm⁻¹."]}, "run_times": {"this_calculation": ["Our DFT code, r²SCAN single point, 2 runs (18 atoms, spin-polarised): 8 s (36 k-points) and 18 s (144 k-points) on 4 vCPUs (AMD EPYC).", "Our DFT code, r²SCAN relaxation (18 atoms, 36 k-points, spin-polarised, 6 steps): 8 s on 16 vCPUs (AMD EPYC).", "Our DFT code, r²SCAN single point with band energies, 4 runs (18 atoms, 144 k-points, spin-polarised): from 12 s (bands at 44 k-points) to 18 s (bands at 10 k-points) on 16 vCPUs (AMD EPYC), summing to 55 s.", "Our DFT code, r²SCAN finite-difference Γ-point phonons with their ground state (18 atoms, 54 k-points, spin-polarised): 3.3 min on 16 vCPUs (AMD EPYC).", "Our DFT code, r²SCAN single point with Berry-phase polarisation (18 atoms, 5×5×5 k-mesh, spin-polarised): 47 s on 4 vCPUs (AMD EPYC).", "Our DFT code, r²SCAN single point with Berry-phase polarisation, 13 runs (18 atoms, 5×5×5 k-mesh, spin-polarised): 32 s to 3.1 min each on 16 vCPUs, summing to 18 min.", "Our DFT code, HSE06 single point (18 atoms, 3×3×3 k-mesh, spin-polarised): 2.3 min on 16 vCPUs (Intel Xeon).", "Our DFT code, HSE06 DFPT permittivity and Born charges with their ground state (18 atoms, 3×3×3 k-mesh, 6×6×6 k-mesh for the field's response in a reduced basis, 2×2×2 k-mesh for the exact exchange in that response, spin-polarised): 35 min on 32 vCPUs (AMD EPYC).", "Our DFT code, PBEsol+U single point, 5 runs (18 atoms, spin-polarised): from 5 s (24 k-points, light settings) to 21 s (144 k-points) on 4 vCPUs (AMD EPYC), summing to 49 s.", "Our DFT code, PBEsol+U search for the lowest filling of the orbitals, 2 runs (18 atoms, 3×3×3 k-mesh, spin-polarised, light settings): 4 to 6 s each on 4 vCPUs (AMD EPYC).", "Our DFT code, PBEsol+U relaxation (18 atoms, 36 k-points, spin-polarised, 7 steps): 52 s on 4 vCPUs (AMD EPYC).", "Our DFT code, PBEsol+U single point with band energies, 3 runs (18 atoms, 144 k-points, spin-polarised): from 10 s (bands at 49 k-points) to 25 s (bands at 22 k-points) on 16 vCPUs, summing to 47 s.", "Our DFT code, PBEsol+U DFPT Γ-point phonons, permittivity and Born charges with their ground state (18 atoms, 54 k-points, 360-point k-mesh for the field's response in a reduced basis, spin-polarised): 5.5 min on 16 vCPUs (AMD EPYC).", "Together these used 27 vCPU-hours."]}}